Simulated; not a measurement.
{"formula": "La8CoNiIr2", "space_group": "Cmmm", "property": "orbital make-up of the electronic states", "method": {"name": "r²SCAN, with Löwdin's projections of the states", "program": "our DFT code", "known_error": "In our tests on 61 crystals, our DFT code and VASP agreed within 0.05 eV on a centre and 1 point on a share nine times in ten, but another choice of orbitals often changes a share by 10 to 60% of itself, and typically moves a centre by 0.1 eV, or by 0.3 for an early metal's d and 0.7 for a metal's p."}, "notes": ["Our DFT code projects the states on free atoms' orbitals, made orthogonal by Löwdin's method, and our own script averages over energy, so counts and shares are approximate.", "A shell's centre is the mean energy of the middle 80% of its filled states, over all its element's atoms, and its marks are the means around their 10% and 90% points. Its count includes its share of the bonds, so a formally empty shell has one too.", "Energies are from the Fermi level, and states are counted down to −12 eV, or −17 for La 5d. A shell may have gaps between its marks, so its centre is a mean and needn't be a level. Weight in a distant band can pull a mark far out, and the centre too.", "Densities of states are of both spins, and are converged to about 5%, except beside narrow peaks and in dips. Those at the Fermi level are averaged over about 0.1 eV, so beside a steep edge they take in its tail.", "The rest of the states lies in shells that aren't named, such as most elements' outer s, or in no orbital, as between the atoms. Most metals' empty p shells aren't projected on, so their neighbours' counts and shares take in part of that weight.", "The d shell of La is wide enough to take in part of the neighbours' states, so its weight in the filled states and at the Fermi level can be too high.", "The f shell of La is empty in the free atom, so its count is mixed in from other states, and its weight in the filled states and at the Fermi level depends much on the projection.", "These states are calculated without spin–orbit coupling, which would split Ir 5d.", "The remaining notes are on the crystal's structure and ground state.", "r²SCAN puts the magnetic metals Cr, Fe and Co too low in energy beside many of their compounds, so one that has been made can seem unstable, most of all where that element is among its competing phases."], "values": {"filled_shells": {"La 5d": {"electrons_per_atom": 2.1, "centre_eV": -1.87, "lower_mark_eV": -3.5, "upper_mark_eV": -0.3}, "La 4f": {"electrons_per_atom": 0.2, "centre_eV": -1.97, "lower_mark_eV": -3.3, "upper_mark_eV": -0.3}, "Co 3d": {"electrons_per_atom": 7.9, "centre_eV": -1.72, "lower_mark_eV": -2.2, "upper_mark_eV": -1.3}, "Ni 3d": {"electrons_per_atom": 8.8, "centre_eV": -2.3, "lower_mark_eV": -2.7, "upper_mark_eV": -1.9}, "Ir 5d": {"electrons_per_atom": 7.9, "centre_eV": -3.02, "lower_mark_eV": -3.5, "upper_mark_eV": -2.3}}, "states_at_the_fermi_level_per_eV_per_atom": 0.76, "mean_states_per_eV_per_atom_in_ranges_from_the_fermi_level": {"−1.5 to 0 eV": 0.73, "−0.3 to 0 eV": 0.71, "0 to 0.3 eV": 0.96, "0 to 1.5 eV": 1.45}, "shares_at_the_fermi_level_percent": {"La 5d": 71, "La 4f": 6, "Co 3d": 3, "Ir 5d": 3, "Ni 3d": 2, "the rest": 16}, "states_at_the_fermi_level_per_eV_per_atom_of_its_element": {"La 5d": 0.81, "La 4f": 0.074, "Co 3d": 0.24, "Ni 3d": 0.15, "Ir 5d": 0.12}}, "structure": {"cell": {"a": 9.458, "b": 9.85, "c": 8.438}, "sites": [["La", "4i", 0, 0.3081, 0], ["La", "4j", 0, 0.3107, 0.5], ["La", "8o", 0.1845, 0, 0.2431], ["Co", "2a", 0, 0, 0], ["Ni", "2d", 0, 0, 0.5], ["Ir", "4l", 0, 0.5, 0.2502]], "relaxed_in": "r²SCAN", "starting_structure": "a calculated one from the Alexandria database"}, "ground_state": {"method": "r²SCAN", "program": "our DFT code", "energy_above_hull_meV_per_atom": 55, "magnetic_order": "none"}, "notes_on_the_results": {"notes": ["Within 1.5 eV of the Fermi level the density of states, per eV and atom and averaged over about 0.1 eV, is highest (1.98) at +0.65 eV. Within 1.5 eV of the Fermi level it is lowest (0.39) at −0.70 eV."]}, "run_times": {"this_property": ["Our DFT code, r²SCAN single point with density of states (12 atoms, 5×5×5 k-mesh, 800-point k-mesh for the density of states): 49 s on 16 vCPUs (AMD EPYC)."]}}